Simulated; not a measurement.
{"formula": "Sr3InP3", "space_group": "Cmce", "property": "band gap under pressure", "method": {"name": "r²SCAN+rVV10, from cells of slightly less and more volume with the shape and atoms relaxed, at 0 K", "program": "dft", "known_error": "In our tests of r²SCAN on nine mostly stiff crystals without moments, the gap's dE/d ln V was on average 1.0 eV from the measured one and its dE/dP 7 meV per GPa, though a soft crystal's error per GPa can be many times that."}, "caution": "The crystal's structure or ground state is in some doubt; see the notes after the results.", "structure": {"cell": {"a": 18.961, "b": 6.71, "c": 12.452}, "sites": [["Sr", "8f", 0, 0.1669, 0.1493], ["Sr", "16g", 0.178, 0.1771, 0.8681], ["In", "8d", 0.4111, 0, 0], ["P", "8f", 0, 0.2199, 0.3934], ["P", "16g", 0.1613, 0.2229, 0.6235]], "relaxed_in": "r²SCAN+rVV10", "starting_structure": "a guess, made by putting other elements into another crystal's structure, and relaxing or resizing it with learned potentials"}, "values": {"gap_slope_with_pressure_meV_per_GPa": -30.2, "gap_slope_with_log_volume_eV": 1.49, "least_direct_gap_slope_with_log_volume_eV": 1.49, "hydrostatic_bulk_modulus_GPa": 49.4}, "ground_state": {"method": "r²SCAN+rVV10", "program": "dft", "energy_above_hull_meV_per_atom": 48, "band_gap_eV": 1.03, "magnetic_order": "none"}, "notes_on_the_results": {"notes": ["With 2% less and more volume (steps of 0.02 in ln V), and the shape and atoms relaxed, the pressure changes by +1.03 and −0.95 GPa, which is a bulk modulus of 49.4 GPa. Each 1% of volume changes a by 0.32%, b by 0.45% and c by 0.23%.", "The r²SCAN+rVV10 gap changes by −30 meV when squeezed and by +29 meV when stretched, so dE/d ln V is 1.49 eV and dE/dP is −30.2 meV per GPa.", "The gap stays direct, so the least direct gap has nearly the same slope.", "The remaining notes are on the crystal's structure and ground state.", "The crystal lies 48 meV per atom above another structure of this formula, a measured one (COD 7222864) in space group Pnma.", "At its size, the gap in r²SCAN+rVV10 is typically 20 to 40% too narrow, by our tests, and can be under half the real one."]}, "run_times": {"this_property": ["r²SCAN+rVV10 relaxation in a fixed cell, 6 runs (28 atoms, 48 k-points): from 36 s to 50 s (both of those: 3 steps) on 16 vCPUs (Intel Xeon), summing to 4.3 min.", "r²SCAN+rVV10 single point with band energies, 3 runs (28 atoms, 12 k-points, bands at 46 k-points): 18 to 43 s each on 16 vCPUs (Intel Xeon), summing to 94 s.", "Together these used 94 vCPU-minutes."]}}